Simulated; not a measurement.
{"formula": "BaCaAl", "space_group": "I4mm", "property": "core-level binding energy in X-ray photoemission", "of": {"line": "Ca 2p3/2"}, "method": {"name": "HSE06 without the valence electrons' spin–orbit coupling, with a core electron lifted to the Fermi level on one atom in a supercell of 36 atoms, and the valence electrons relaxed (ΔSCF)", "program": "dft", "known_error": "In our tests without moments, this calculation in HSE06 missed 25 measured lines of B to Ti by 0.45 eV on average, mostly on the low side."}, "notes": ["The spins were started in the crystal's antiferromagnetic order.", "The energies are the calculation's own, with no measured line to set their scale. In the supercell, the DFT code's search for a lower state of the electrons was off. Satellites, vibrations and surfaces are left out."], "caution": "The crystal's structure or ground state is in some doubt; see the notes after the results.", "values": {"binding_energy_from_the_fermi_level_eV": 345.34, "counted_from": "the Fermi level"}, "structure": {"cell": {"a": 3.94, "c": 14.602}, "sites": [["Ba", "2a", 0, 0, 0], ["Ca", "2a", 0, 0, 0.2636], ["Al", "2a", 0, 0, 0.6531]], "relaxed_in": "r²SCAN", "starting_structure": "a calculated one from the Alexandria database"}, "ground_state": {"method": "r²SCAN", "program": "dft", "energy_above_hull_meV_per_atom": 75, "magnetic_order": "antiferromagnetic"}, "notes_on_the_results": {"notes": ["The remaining notes are on the crystal's structure and ground state.", "Only some starts reach its moments, and DFT often gives such a metal moments that the real one lacks, so this one's may not be real."]}, "run_times": {"this_property": ["HSE06 single point (6 atoms, 162 k-points, spin-polarised): 42 s on 16 vCPUs (AMD EPYC).", "HSE06 ΔSCF core-level binding energy from a ground state and a core-hole run (36 atoms, 3×3×3 k-mesh, spin-polarised): 1.9 h on 32 vCPUs (Intel Xeon).", "r²SCAN single point (6 atoms, 162 k-points, spin-polarised): 14 s on 4 vCPUs (AMD EPYC).", "r²SCAN ΔSCF core-level binding energy from a ground state and a core-hole run, with its SCF unconverged (36 atoms, 3×3×3 k-mesh, spin-polarised): 20 min on 16 vCPUs (Intel Xeon).", "Together these used 65 vCPU-hours."]}}